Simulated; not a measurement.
{"formula": "YCuSnS3", "space_group": "Ama2", "property": "relaxed structure and formation energy", "method": {"name": "r²SCAN", "program": "dft", "known_error": "On compounds other than oxides and halides in our tests, it missed measured formation enthalpies by 0.06 eV per atom and volumes by 1.6% on average. Its competing phases and elements may have used any of our builds. Put on one zero, their energies agreed within 0.13 meV per atom in nine of ten, but about one magnetic run in fifty ended in another state."}, "notes": ["A learned potential took the relaxation's first steps, and DFT finished it. No distortion of lower symmetry was looked for, except any that an order of spins or orbitals brings, so the crystal may be unstable against one.", "The values with spin–orbit coupling rest on a further run, with no atom moved. All the others leave it out.", "The hull is built from a list of measured and predicted phases of these elements, in the same method. Most of those were relaxed by a learned potential and then loosely by DFT, which in a few left the potential's cell as it was.", "In our tests the cohesive energies of 22 transition metals missed by 0.4 eV per atom on average, and a compound carries its elements' errors in proportion.", "A label such as S1 counts that element's sites, in the structure's order.", "Our list of phases has no other structure of this formula, so none was compared.", "r²SCAN puts Cu's and Ag's filled d levels too high, so such a compound's gap is typically 0.6 to 1.1 eV too narrow, and can close."], "structure": {"cell": {"a": 10.291, "b": 12.866, "c": 4.001}, "sites": [["Y", "4a", 0, 0, 0], ["Cu", "4b", 0.25, 0.0261, 0.4711], ["Sn", "4b", 0.25, 0.2435, 0.8345], ["S", "4b", 0.25, 0.4235, 0.4895], ["S", "8c", 0.0695, 0.1345, 0.5022]], "relaxed_in": "r²SCAN", "before_relaxation": {"source": "a calculated one from the Alexandria database", "space_group": "Ama2", "cell": {"a": 10.31, "b": 12.944, "c": 3.989}, "sites": [["Y", "4a", 0, 0, 0], ["Cu", "4b", 0.25, 0.0271, 0.4721], ["Sn", "4b", 0.25, 0.243, 0.8554], ["S", "4b", 0.25, 0.4224, 0.4902], ["S", "8c", 0.0689, 0.1356, 0.5017]]}}, "values": {"formation_energy_eV_per_atom": -1.208, "energy_above_hull_meV_per_atom": 28, "cohesive_energy_eV_per_atom": 4.56, "band_gap_eV": 1.55, "gap_is_direct": false, "least_direct_gap_eV": 1.79, "density_g_per_cm3": 4.61, "volume_Å3_per_atom": 22.07, "magnetic_order": "none", "formation_energy_with_spin_orbit_eV_per_atom": -1.204, "band_gap_with_spin_orbit_eV": 1.54, "least_direct_gap_with_spin_orbit_eV": 1.78, "dimensions_of_bonding": 3, "is_polar": true, "nearest_neighbours_Å": {"Cu–S": 2.33, "Sn–S": 2.68, "Y–S": 2.73}, "neighbours": {"Y": "6 S (2 at 2.73 and 4 at 2.75 Å) and 2 Cu at 3.21 Å [YS₆ octahedron, angles 86 to 94°]", "Cu": "4 S (2 at 2.33, 1 at 2.34 and 1 at 2.46 Å), 1 Sn at 3.15 Å and 2 Y at 3.21 Å [CuS₄ tetrahedron, angles 106 to 113°]", "Sn": "3 S (2 at 2.68 and 1 at 2.70 Å) [SnS₃ trigonal pyramid]", "S1": "2 Cu at 2.34 and 2.46 Å, 1 Sn at 2.70 Å and 2 Y at 2.75 Å", "S2": "1 Cu at 2.33 Å, 1 Sn at 2.68 Å and 2 Y at 2.73 and 2.75 Å"}, "lowest_mixture_of_other_formulas": [{"formula": "Y2S3", "space_group": "Ia-3", "share_of_atoms": 0.417, "formation_energy_eV_per_atom": -2.408, "structure_is_by_analogy": true}, {"formula": "SnS", "space_group": "Pnma", "share_of_atoms": 0.278, "formation_energy_eV_per_atom": -0.488, "structure_is_from": "the Materials Project"}, {"formula": "Cu3SnS4", "space_group": "I-42m", "share_of_atoms": 0.222, "formation_energy_eV_per_atom": -0.435, "structure_is_from": "Alexandria"}, {"formula": "Cu", "share_of_atoms": 0.083}], "energy_above_that_mixture_meV_per_atom": 28}, "notes_on_the_results": {"notes": ["Through its 6 S, Y shares edges with 2 Y and 4 Cu, and corners with 2 Y (Y–S–Y 138°) and 6 Sn. Through its 4 S, Cu shares edges with 4 Y and 1 Sn, and corners with 2 Cu (Cu–S–Cu 113°) and 2 Sn. Through its 3 S, Sn shares an edge with 1 Cu, and corners with 6 Y and 2 Cu.", "The formation energy is relative to hcp Y (ferromagnetic in r²SCAN, unlike the real metal; the moments lower that metal by about 40 meV per Y atom), fcc Cu, grey Sn and orthorhombic S₈.", "The Y₂S₃ in the mixture lies 9 meV per atom below a measured form, which is in space group P2_1/m (COD 4030479).", "No moments survive from a start with parallel spins.", "The band gap is indirect, from Γ to the zone-boundary point k = (0, 1, 0). The least direct gap lies at the zone-boundary point k = (0, 1, 0). Here k is in the reciprocal axes of the conventional cell."]}, "run_times": {"relaxation_and_ground_state": ["The learned potential PET-MAD, first guess at the structure, which DFT may not use (12 atoms): 13 s on 4 vCPUs (AMD EPYC).", "r²SCAN single point, 3 runs (12 atoms): from 10 s (24 k-points) to 24 s (162 k-points) on 4 vCPUs (AMD EPYC), summing to 50 s.", "r²SCAN relaxation (12 atoms, 48 k-points, 5 steps): 19 s on 4 vCPUs (AMD EPYC).", "r²SCAN single point with band energies, 2 runs (12 atoms, 48 k-points): 14 s (bands at 13 k-points) and 22 s (bands at 51 k-points) on 4 vCPUs (AMD EPYC).", "r²SCAN+SOC single point with band energies (12 atoms, 24 k-points, bands at 10 k-points): 12 s on 16 vCPUs (AMD EPYC).", "Together these used 11 vCPU-minutes."]}}